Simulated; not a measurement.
{"formula": "K3Tl3MnO8", "space_group": "R-3m", "property": "refractive index and optical absorption", "method": {"name": "r²SCAN by independent particles, moved to HSE06's gap, without excitons, local fields, phonons or spin–orbit coupling", "program": "dft", "known_error": "We have no test on magnets, and in our tests on 54 other crystals with direct gaps over 1.2 eV, it missed the refractive index measured below the gap by 3% on average."}, "notes": ["In a magnet one shift for all transitions is crude, and those within an ion's own shell, which colour many such crystals, are missing. If p, d or f levels of Tl form a band edge, spin–orbit coupling mixes them, which can brighten a weak or forbidden transition, though not one that parity forbids, and can shrink the spread between polarisations.", "The onsets share the error of HSE06's gap. In our tests on 44 magnetic insulators of 3d metals, HSE06 missed the measured gap, mostly an edge of absorption, by 0.7 eV on average, and was usually too wide.", "The remaining notes are on the crystal's structure and ground state.", "r²SCAN can choose the wrong magnetic order, or give one to a crystal that really has none."], "caution": "Some of these results are doubtful; see the notes after them.", "structure": {"cell": {"a": 6.618, "c": 18.601}, "sites": [["K", "9d", 0.5, 0, 0.5], ["Tl", "9e", 0.5, 0, 0], ["Mn", "3a", 0, 0, 0], ["O", "6c", 0, 0, 0.2689], ["O", "18h", 0.1422, 0.8578, 0.0576]], "relaxed_in": "r²SCAN", "starting_structure": "a calculated one from the Alexandria database"}, "values": {"refractive_index_at_long_wavelengths": 2.13, "electronic_permittivity": 4.55, "refractive_index_at_589_nm": 2.26, "refractive_index_at_589_nm_by_polarisation": {"across c": 2.36, "along c": 2.04}, "birefringence_at_long_wavelengths": 0.256, "birefringence_at_589_nm": 0.322, "abbe_number": null, "onset_of_direct_absorption_at_1_per_μm_eV": 2.98, "onset_above_band_gap_eV": 0.71, "onset_of_direct_absorption_at_10_per_μm_eV": 3.53, "direct_absorption_at_589_nm_per_μm": 0, "efficiency_of_an_ideal_solar_cell_0.5_μm_thick_by_direct_absorption_percent": 4.8}, "ground_state": {"method": "r²SCAN", "program": "dft", "energy_above_hull_meV_per_atom": 45, "magnetic_order": "antiferromagnetic"}, "notes_on_the_results": {"notes": ["Every transition is moved up by 0.88 eV, which makes the least direct gap 2.39 eV, as in HSE06. The band gap in HSE06 is 2.27 eV, and without phonons nothing is absorbed between the two.", "The transition across r²SCAN's least direct gap is forbidden or nearly so: its Kane energy 2|p|²/m is under 0.01 eV. The first transition at that point whose mean Kane energy is 1 eV or more lies 0.84 eV higher.", "Direct absorption that is under 1 per μm, but can still matter in a thick piece, begins at the least direct gap of 2.39 eV.", "Some polarisation reaches 1 per μm at 2.92 eV, and at 3.03 eV all of them do, a spread of 0.11 eV. By axis, it is first reached at 2.94 eV across c and 3.02 eV along c.", "Up to 9 eV, the mean ε₂, smoothed by 0.1 eV, has 5 peaks, of which the lowest in energy and the most prominent are 5.4 at 4.4 eV, 5.5 at 4.8 eV, 5.1 at 5.7 eV and 3.4 at 7.2 eV.", "The mean index rises by 0.1224 from 656 to 486 nm, for an Abbe number of 10.3, which doesn't count, since the crystal absorbs at or near those wavelengths.", "Sunlight (AM1.5G) offers 9.4 mA/cm² above the band gap of 2.27 eV, of which a film 500 nm thick on a mirror, with no reflection at its front, absorbs 2.7 by direct transitions. With only the radiative loss of a perfect absorber with that gap, a film's efficiency would be 4.8%.", "The order of its spins splits polarisations that the given structure makes alike, so the spread of the onsets is unsure, and the birefringence may owe something to that order.", "The remaining notes are on the crystal's structure and ground state.", "Without a U, the gap in r²SCAN of a compound with moments on an open d shell can be several times too narrow."]}, "run_times": {"this_property": ["HSE06 single point with band energies (30 atoms, 24 k-points, bands at 3 k-points, spin-polarised): 2.3 min on 16 vCPUs (Intel Xeon).", "r²SCAN single point with independent-particle optics (30 atoms, 100 k-points, 236 bands, k·p interpolation between the k-points, spin-polarised): 3.0 min on 16 vCPUs (Intel Xeon).", "r²SCAN single point with independent-particle optics (30 atoms, 100 k-points, 1 k-point for the optics, 54 empty bands, spin-polarised): 49 s on 16 vCPUs (Intel Xeon).", "Together these used 99 vCPU-minutes."]}}